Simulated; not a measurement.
{"formula": "Mn3B4", "space_group": "Immm", "property": "relaxed structure and ground state", "method": {"name": "PBE", "program": "dft", "in_general": "The crystal is relaxed with density functional theory in a plane-wave PAW code, using PBE, a GGA functional, with spin. DFT starts from a learned potential's guess (PET-MAD or PET-OMat) where that lies near the starting structure, and from the starting structure too where the guess goes far. A few collinear magnetic orders are tried wherever a moment survives, and the relaxation keeps the starting symmetry unless such an order lowers it. All this is at 0 K, for perfectly ordered crystals, without zero-point energy, spin–orbit coupling, a Hubbard U or long-range dispersion forces."}, "values": {"volume_Å3_per_atom": 7.95, "density_g_per_cm3": 6.21, "formation_energy_eV_per_atom": -0.403, "band_gap_eV": 0.0, "magnetic_order": "ferrimagnetic", "net_spin_moment_μB_per_formula_unit": 2.1, "largest_atomic_spin_moment_μB": 1.66}, "structure": {"cell": {"a": 2.951, "b": 2.98, "c": 12.653}, "sites": [["Mn", "2a", 0, 0, 0], ["Mn", "4j", 0.5, 0, 0.185], ["B", "4i", 0, 0, 0.4327], ["B", "4j", 0.5, 0, 0.3562]], "relaxed_in": "PBE", "starting_structure": "a measured one from the Crystallography Open Database", "before_relaxation": {"space_group": "Immm", "cell": {"a": 2.96, "b": 3.032, "c": 12.86}, "sites": [["Mn", "2a", 0, 0, 0], ["Mn", "4j", 0.5, 0, 0.186], ["B", "4i", 0, 0, 0.443], ["B", "4j", 0.5, 0, 0.371]]}}, "measured": ["Measured at an unlisted temperature: a = 2.960 Å, b = 3.032 Å and c = 12.860 Å (Acta Chemica Scandinavica, 1950; COD 1511484). The relaxed volume is 3.6% smaller. Only the cell is compared, since that entry's coordinates are uncertain."], "notes_on_the_results": {"notes": ["Relaxed Mn₃B₄: space group Immm, 7 atoms in the primitive cell, 7.95 Å³ per atom, 6.21 g/cm³", "Neighbours: Mn1 has 12 B (8 at 2.26 and 4 at 2.35 Å) and 8 Mn (4 at 2.77, 2 at 2.95 and 2 at 2.98 Å). Mn2 has 7 B (2 at 2.11, 4 at 2.16 and 1 at 2.17 Å) and 10 Mn at 2.66 to 2.98 Å. B1 has 3 B (1 at 1.70 and 2 at 1.77 Å) and 6 Mn (2 at 2.11 and 4 at 2.26 Å). B2 has 2 B at 1.77 Å (113° apart) and 7 Mn (4 at 2.16, 1 at 2.17 and 2 at 2.35 Å).", "DFT ends in this structure both from the starting structure and from a learned potential's guess.", "Formation energy: −0.403 eV per atom, from α-Mn (space group I-43m, taken as ferrimagnetic, unlike the real metal) and α-rhombohedral B (space group R-3m).", "Magnetism: ferrimagnetic, with a net moment of 2.10 μB per formula unit (μ₀M = 0.439 T). Spins are parallel out to 2.66 Å, and opposed in all of the Mn1–Mn2 pairs at 2.77 Å and in none of the Mn1–Mn1 pairs at 2.95 Å. The moments within atomic spheres, whose radii are about 0.4 of each atom's shortest bond and so grow with it, are Mn1 −1.36, Mn2 1.66, B2 −0.03 μB.", "This is the lowest state found from 18 collinear starts. On the structure relaxed from parallel spins, rougher runs with fewer k-points give the states these energies in meV per Mn, by the share of pairs that are opposed: this order (none of Mn2–Mn2 at 2.65 Å and all of Mn1–Mn2 at 2.80 Å), −11.3; none of Mn2–Mn2 at 2.65 Å and half of Mn1–Mn2 at 2.80 Å, −4.0; parallel, 0; all of Mn2–Mn2 at 2.65 Å and all of Mn1–Mn2 at 2.80 Å, +73. With each relaxed and with the full k-points, this state lies 16.3 meV per Mn below parallel spins. The list leaves out further states, from +74 up.", "Band gap (PBE): none, so it is a metal. The density of states at the Fermi level, averaged over about 0.1 eV, is 0.37 per eV per atom. Its spin polarisation is 18%, in favour of the minority spin."]}, "run_times": {"this_calculation": ["PBE single point, 21 runs: from 4 s (7 atoms, 160 k-points, spin-polarised) to 19 s (14 atoms, 288 k-points, spin-polarised, light settings) on 4 vCPUs (AMD EPYC), summing to 2.9 min.", "PBE single point, 4 runs (14 atoms, spin-polarised): from 4 s (288 k-points, light settings) to 10 s (256 k-points, light settings) on 16 vCPUs (AMD EPYC), summing to 32 s.", "PBE relaxation, 4 runs (spin-polarised): from 6 s (7 atoms, 675 k-points, 6 steps) to 11 s (14 atoms, 405 k-points, 7 steps) on 16 vCPUs (AMD EPYC), summing to 34 s.", "PBE relaxation, 2 runs (7 atoms): 7 s (243 k-points, spin-polarised, 6 steps) and 15 s (675 k-points, 8 steps) on 4 vCPUs (AMD EPYC).", "PBE single point with band energies (7 atoms, 1,568 k-points, bands at 623 k-points, spin-polarised): 12 s on 16 vCPUs (AMD EPYC).", "Together these used 34 vCPU-minutes."]}}